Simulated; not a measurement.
{"formula": "BaMnPuSe4", "space_group": "P2_1/m", "property": "magnetic ground state among collinear orders", "method": {"name": "r²SCAN+rVV10", "program": "dft", "known_error": "On compounds of Ce, Yb and the actinides in our tests, it told rightly whether a magnet has a net moment or is an antiferromagnet in 29 of 41, and gave moments to 30 of 43 that have no magnetic order."}, "notes": ["The moments are spins alone, and a site's is that within a sphere whose radius is about 0.4 of its atom's shortest bond.", "A label such as Se1 counts that element's sites, in the structure's order.", "The values with spin–orbit coupling rest on a further run, with no atom moved and the spins started along c. All the others leave it out. A small change in an actinide's spin doesn't show that the coupling matters little.", "A partly filled 5f shell has several states in r²SCAN, and a calculation can end in one that is up to 0.1 eV per atom above the lowest, with another gap and another ranking of the magnetic orders.", "The moments on plutonium are the spins alone, without the orbital moment, which opposes the spin and is usually as large or larger. The real moments on plutonium, and their order, may be quite different, or they may vanish. With five 5f electrons plutonium's real moment is about 1 μB at most, and with six it is zero, so a larger spin here doesn't mean a larger real moment.", "r²SCAN puts the filled 5f levels of plutonium too high and the empty ones too low, so the real gap may be much wider than r²SCAN's.", "With spin–orbit coupling a gap in r²SCAN+rVV10 is usually too narrow, so it needn't be nearer the real one than the gap without."], "caution": "Some of these results are doubtful; see the notes after them.", "structure": {"cell": {"a": 7.173, "b": 6.145, "c": 8.994, "beta": 107.8}, "sites": [["Ba", "2e", 0.2394, 0.25, 0.4394], ["Mn", "2e", 0.7429, 0.25, 0.8183], ["Pu", "2e", 0.2427, 0.25, 0.9374], ["Se", "2e", 0.9311, 0.25, 0.6336], ["Se", "2e", 0.9312, 0.25, 0.0918], ["Se", "4f", 0.4809, 0.5142, 0.774]], "relaxed_in": "r²SCAN+rVV10", "starting_structure": "a calculated one from the Alexandria database"}, "values": {"magnetic_order": "antiferromagnetic", "kind_of_order_is_decided_in_this_method": true, "net_moment_μB_per_formula_unit": 0.0, "site_moments_μB": {"Mn": [3.89, -3.89], "Pu": [4.82, -4.82], "Se1": [0.04, -0.04], "Se2": [0.04, -0.04], "Se3": [0.07, -0.07]}, "with_spin_orbit": {"sizes_of_spin_moments_μB": {"Mn": 3.89, "Pu": 4.64}}, "without_it_on_the_same_k_points": {"sizes_of_spin_moments_μB": {"Mn": 3.9, "Pu": 4.82}}}, "ground_state": {"method": "r²SCAN+rVV10", "program": "dft", "energy_above_hull_meV_per_atom": 58}, "notes_on_the_results": {"notes": ["By their coarse meshes of k-points, the list's energies can be several meV off.", "Spins are opposed in all of the Mn–Pu pairs at 3.41 Å and in half at 3.76 Å.", "This is the lowest state found from 36 collinear starts. The list's distances and energies, per Mn or Pu atom, are from rougher runs with fewer k-points, on one structure close to the final one. With the two compared states relaxed and with the full k-points, this state lies 14.0 meV per Mn or Pu atom below parallel spins. The list leaves out further states, from −9.9 up. In the list, the states at −16.3, −15.7, 0 and +4.7 are metals.", "In its magnetic order, a distortion shifts atoms by up to 0.02 Å, which is averaged out in the structure that is given. Before that averaging, Pu has 8 Se at 2.95 to 3.32 Å.", "The ground state's band edges weren't searched for again with spin–orbit coupling, so its gap with that may be too wide."]}}